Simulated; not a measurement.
{"formula": "AgNbMoO6", "space_group": "P-31c", "property": "band gap under pressure", "method": {"name": "r²SCAN, from cells of slightly less and more volume with the shape and atoms relaxed, at 0 K", "program": "dft", "known_error": "In our tests of r²SCAN on nine mostly stiff crystals without moments, the gap's dE/d ln V was on average 1.0 eV from the measured one and its dE/dP 7 meV per GPa, though a soft crystal's error per GPa can be many times that."}, "notes": ["The remaining notes are on the crystal's structure and ground state.", "r²SCAN puts Cu's and Ag's filled d levels too high, so such a compound's gap is typically 0.8 to 1.5 eV too narrow, and can close."], "values": {"gap_slope_with_pressure_meV_per_GPa": -44.8, "gap_slope_with_log_volume_eV": 2.89, "least_direct_gap_slope_with_log_volume_eV": 2.55, "hydrostatic_bulk_modulus_GPa": 64.6}, "structure": {"cell": {"a": 5.216, "c": 9.868}, "sites": [["Ag", "2b", 0, 0, 0], ["Nb", "2c", "1/3", "2/3", 0.25], ["Mo", "2d", "2/3", "1/3", 0.25], ["O", "12i", 0.0093, 0.3834, 0.6412]], "relaxed_in": "r²SCAN", "starting_structure": "a calculated one from the Alexandria database"}, "ground_state": {"method": "r²SCAN", "program": "dft", "energy_above_hull_meV_per_atom": 87, "band_gap_eV": 1.14, "magnetic_order": "none"}, "notes_on_the_results": {"notes": ["With 2% less and more volume (steps of 0.02 in ln V), and the shape and atoms relaxed, the pressure changes by +1.39 and −1.20 GPa, which is a bulk modulus of 64.6 GPa. Each 1% of volume changes a by 0.09% and c by 0.82%.", "The r²SCAN gap changes by −56 meV when squeezed and by +60 meV when stretched, so dE/d ln V is 2.89 eV and dE/dP is −44.8 meV per GPa.", "The least direct gap changes by −49 meV when squeezed and by +53 meV when stretched, so its dE/d ln V is 2.55 eV and its dE/dP is −39.5 meV per GPa."]}, "run_times": {"this_property": ["r²SCAN relaxation in a fixed cell, 5 runs (18 atoms, 196 k-points): from 6 s (1 step) to 12 s (4 steps) on 16 vCPUs (AMD EPYC), summing to 48 s.", "r²SCAN single point with band energies, 3 runs (18 atoms, 48 k-points, bands at 32 k-points): 10 to 12 s each on 4 vCPUs (AMD EPYC), summing to 33 s.", "Together these used 15 vCPU-minutes."]}}